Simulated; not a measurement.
{"formula": "Bi6GeTe10", "space_group": "R-3m", "property": "band gap under pressure", "method": {"name": "r²SCAN+rVV10, from cells of slightly less and more volume with the shape and atoms relaxed, at 0 K", "program": "dft", "known_error": "In our tests of r²SCAN on nine mostly stiff crystals without moments, the gap's dE/d ln V was on average 1.0 eV from the measured one and its dE/dP 7 meV per GPa, though a soft crystal's error per GPa can be many times that."}, "notes": ["Its molecules, chains or layers are only weakly bound to one another, so the modulus, and any slope per GPa, is rough.", "The remaining notes are on the crystal's structure and ground state.", "Without spin–orbit coupling, the gap in r²SCAN+rVV10 of a compound of Pb, Bi or Po can be far wider than the real one, as it is in PbTe and Bi₂Te₃.", "With spin–orbit coupling a gap in r²SCAN+rVV10 is usually too narrow, so it needn't be nearer the real one than the gap without."], "caution": "Some of these results are doubtful; see the notes after them.", "values": {"gap_slope_with_pressure_meV_per_GPa": -133, "gap_slope_with_log_volume_eV": 3.86, "least_direct_gap_slope_with_log_volume_eV": 3.86, "hydrostatic_bulk_modulus_GPa": 29.1}, "structure": {"cell": {"a": 4.37, "c": 104.72}, "sites": [["Bi", "6c", 0, 0, 0.2365], ["Bi", "6c", 0, 0, 0.2979], ["Bi", "6c", 0, 0, 0.4693], ["Ge", "3a", 0, 0, 0], ["Te", "6c", 0, 0, 0.0519], ["Te", "6c", 0, 0, 0.1164], ["Te", "6c", 0, 0, 0.1809], ["Te", "6c", 0, 0, 0.349], ["Te", "6c", 0, 0, 0.4137]], "relaxed_in": "r²SCAN+rVV10", "starting_structure": "a guess, made by putting other elements into another crystal's structure, and relaxing or resizing it with learned potentials"}, "ground_state": {"method": "r²SCAN+rVV10", "program": "dft", "energy_above_hull_meV_per_atom": 7, "band_gap_eV": 0.76, "band_gap_with_spin_orbit_eV": 0.0, "magnetic_order": "none"}, "notes_on_the_results": {"notes": ["With 2% less and more volume (steps of 0.02 in ln V), and the shape and atoms relaxed, the pressure changes by +0.65 and −0.52 GPa, which is a bulk modulus of 29.1 GPa. Each 1% of volume changes a by 0.18% and c by 0.63%.", "The r²SCAN+rVV10 gap changes by −76 meV when squeezed and by +78 meV when stretched, so dE/d ln V is 3.86 eV and dE/dP is −132.8 meV per GPa.", "The gap stays direct, so the least direct gap has nearly the same slope.", "Spin–orbit coupling closes the gap in r²SCAN+rVV10, so these values, which leave it out, may be far off."]}, "run_times": {"this_property": ["r²SCAN+rVV10 relaxation in a fixed cell, 7 runs (17 atoms, 100 k-points): from 19 s (3 steps) to 33 s (5 steps) on 16 vCPUs (AMD EPYC), summing to 2.8 min.", "r²SCAN+rVV10 single point with band energies, 3 runs (17 atoms, 49 k-points, bands at 16 k-points): 10 to 13 s each on 16 vCPUs (AMD EPYC), summing to 34 s.", "Together these used 53 vCPU-minutes."]}}